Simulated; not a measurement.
{"formula": "Na2PbNpBr8", "space_group": "P2/m", "property": "Mössbauer parameters", "of": {"nucleus": "237Np"}, "method": {"name": "r²SCAN", "program": "dft", "known_error": "In our tests its isomer shifts missed 6 measured ones by 6 mm/s on average, of a range of 92."}, "notes": ["The parameters are for atoms at rest. They are calculated with harder PAW data than usual. Velocities are for the γ ray of 59.54 keV. They are calculated without the U, on the structure and in the magnetic order that r²SCAN+U gave. The coupling is eQVzz, for the ground level's tabulated quadrupole moment Q of +3886 mb (Stone, IAEA, INDC(NDS)-0833, 2021).", "The isomer shift is against NpAl₂, from the density at the nucleus by a straight line that is fitted to the measured shifts of 6 sites. So few sites, of which only one is in a metal, make the known error itself unsure. The one of Np(VI) was missed by 16 mm/s when it was left out of the fit. We haven't compared this nucleus's calculated couplings with measured ones.", "Spin–orbit coupling is left out, which can move the gradients at and beside Pb and Np. In our tests it moved some heavy elements' by next to nothing, and Bi's in Bi₂Se₃ by over half.", "The gradients are those of the magnetic state, whose order, uneven filling of the orbitals or slight distortion can give a site a gradient or an asymmetry that the structure's symmetry forbids.", "The remaining notes are on the crystal's structure and ground state.", "The ground state's moments on neptunium are the spins alone, without the orbital moments that spin–orbit coupling brings. The real moments on neptunium, and their order, may be quite different, or they may vanish.", "r²SCAN+U can choose the wrong magnetic order, or give one to a crystal that really has none."], "caution": "The crystal's structure or ground state is in some doubt; see the notes after the results.", "structure": {"cell": {"a": 6.679, "b": 8.868, "c": 7.024, "beta": 92.56}, "sites": [["Na", "2i", 0, 0.2411, 0], ["Pb", "1g", 0.5, 0, 0.5], ["Np", "1h", 0.5, 0.5, 0.5], ["Br", "2m", 0.2333, 0, 0.1593], ["Br", "2n", 0.2465, 0.5, 0.177], ["Br", "4o", 0.2688, 0.2737, 0.6557]], "relaxed_in": "r²SCAN+U (U = 1 eV on Np)", "starting_structure": "a calculated one from the Alexandria database"}, "values": {"sites": {"Np": {"isomer_shift_mm_per_s": -1, "quadrupole_coupling_mm_per_s": null}}}, "ground_state": {"method": "r²SCAN+U", "program": "dft", "energy_above_hull_meV_per_atom": 29, "magnetic_order": "ferromagnetic", "kind_of_order_is_decided_in_this_method": false}, "notes_on_the_results": {"notes": ["At Np the calculation gives a quadrupole coupling eQVzz of +11.56 mm/s, from Vzz = +5.91 at 83° to its shortest bond (to Br) and η = 0.22, with Vzz in 10²¹ V/m².", "No quadrupole coupling is given as a value, since the f shell may be partly filled, and this calculation can't be relied on for which of its orbitals are filled.", "No hyperfine field is given, since at Np it usually comes mostly from the 5f electrons' orbital moment, which needs spin–orbit coupling.", "The remaining notes are on the crystal's structure and ground state.", "The magnetic order is undecided, since the lowest states are too close to rank with confidence.", "The electrons with a U may settle in several states, and this is the lowest that a search found in this cell."]}, "run_times": {"this_property": ["r²SCAN single point (12 atoms, 24 k-points, spin-polarised): 2.4 min on 4 vCPUs (Intel Xeon).", "r²SCAN single point (12 atoms, 96 k-points, spin-polarised): 79 s on 16 vCPUs (Intel Xeon).", "r²SCAN single point with electric field gradients (12 atoms, 96 k-points, spin-polarised, 800 eV cutoff): 1.8 min on 16 vCPUs (Intel Xeon).", "Together these used 59 vCPU-minutes."]}}